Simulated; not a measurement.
{"formula": "YMnO3", "space_group": "P6_3cm", "property": "the gap and the moments in a hybrid functional", "method": {"name": "a hybrid functional, starting from the crystal as relaxed in r²SCAN+U (U = 1.7 eV on Mn)", "program": "dft", "settings": {"hybrid": "PBE0"}, "run_in": "PBE0", "as_run": ["The DFT code calculated the crystal as relaxed in r²SCAN+U, with no atom moved and in its magnetic order, in PBE0, which has 25% exact exchange at every range, with the rest of exchange and correlation from PBE."], "in_general": "Bands and any moments are made self-consistent in the hybrid from the ground state's magnetic order, with atoms held and without spin–orbit coupling. The less a crystal screens, the more exact exchange it needs. In our tests against 125 nonmagnetic solids' measured gaps, HSE06 was mostly nearer where PBE0 gave under 5 eV, which averaged 0.5 too wide. PBE0 was nearer above. Beyond 6.5 eV both fell short. The DFT code gives the levels and the moments, and our own scripts find the band edges among them."}, "notes": ["The DFT code calculated the crystal as relaxed in r²SCAN+U, with no atom moved and in its magnetic order, in PBE0, which has 25% exact exchange at every range, with the rest of exchange and correlation from PBE."], "structure": {"cell": {"a": 6.138, "c": 11.446}, "sites": [["Y", "2a", 0, 0, 0], ["Y", "4b", "1/3", "2/3", 0.044], ["Mn", "6c", 0.3338, 0, 0.2753], ["O", "2a", 0, 0, 0.2986], ["O", "4b", "1/3", "2/3", 0.2561], ["O", "6c", 0.3066, 0, 0.1122], ["O", "6c", 0.3596, 0, 0.4383]], "relaxed_in": "r²SCAN+U (U = 1.7 eV on Mn)", "starting_structure": "a measured one from the Crystallography Open Database"}, "values": {"band_gap_by_PBE0_in_eV": 3.35}, "notes_on_the_results": {"notes": ["Band gap (PBE0): 3.35 eV, direct, at Γ. Both edges belong to the majority spin. r²SCAN+U's own gap is 1.30 eV, and direct.", "Moments in PBE0: Mn 3.25 (3.25 before) μB, with a net moment of 1.33 μB per formula unit."], "on_the_method": {"caveats": ["Its ground state is ferrimagnetic by opposed spins, unequal in size or number, on sites that are all alike in the starting structure."]}}, "run_times": {"this_calculation": ["PBE0 single point with band energies (30 atoms, 24 k-points, bands at 2 k-points, spin-polarised): 2.2 min on 16 vCPUs (AMD EPYC)."]}}